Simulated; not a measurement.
{"formula": "CuGaI3Br", "space_group": "P1", "property": "spin–orbit splittings at the band edges", "method": {"name": "r²SCAN with spin–orbit coupling", "program": "dft", "known_error": "In our tests on 11 semiconductors with no atom heavier than tellurium, r²SCAN's split-off energies were typically 5% under the measured ones (in Carrier and Wei, arXiv:cond-mat/0403409), while its gaps are usually too narrow, and its spin splittings have had only one test against measurement (Sakano et al., arXiv:1205.3005)."}, "notes": ["The bands, and so the gap, were made self-consistent with spin–orbit coupling, with no atom moved.", "Coordinates of k are in the reciprocal axes of the conventional cell.", "The remaining notes are on the crystal's structure and ground state.", "r²SCAN binds monovalent Cu in halides too weakly against divalent Cu and the metal, by 0.3 to 0.5 eV for each Cu atom in our tests against measurement. So it makes the real CuCl, CuBr and CuI unstable, and halides with less Cu too stable.", "r²SCAN+rVV10 puts Cu's and Ag's filled d levels too high, so such a compound's gap is typically 1 to 2 eV too narrow, and can close.", "With spin–orbit coupling a gap in r²SCAN+rVV10 is usually too narrow, so it needn't be nearer the real one than the gap without."], "structure": {"cell": {"a": 5.954, "b": 6.022, "c": 6.995, "alpha": 115.35, "beta": 114.37, "gamma": 89.74}, "sites": [["Cu", "1a", 0, 0, 0], ["Ga", "1a", 0.2424, 0.7493, 0.5073], ["I", "1a", 0.3762, 0.3772, 0.2516], ["I", "1a", 0.6135, 0.129, 0.7582], ["I", "1a", 0.8628, 0.8644, 0.246], ["Br", "1a", 0.1309, 0.644, 0.7527]], "relaxed_in": "r²SCAN+rVV10", "starting_structure": "a calculated one from the Open Quantum Materials Database"}, "values": {"r²SCAN_gap_without_the_coupling_eV": 2.04, "r²SCAN_gap_with_the_coupling_eV": 1.92, "valence_top_at": "near k = (0, 0, 0.02)", "conduction_bottom_at": "near k = (0.5, 0.5, −0.48)", "valence_split_off_energy_eV": 0.31, "valence_spin_splitting_meV": 8, "valence_spin_splitting_coefficient_α_eV_Å": 0.18, "conduction_spin_splitting_meV": 8, "conduction_spin_splitting_coefficient_α_eV_Å": 0.21}, "ground_state": {"method": "r²SCAN+rVV10", "program": "dft", "energy_above_hull_meV_per_atom": 4, "magnetic_order": "none"}, "notes_on_the_results": {"notes": ["Without the coupling, the valence edge at Γ has three levels within 107 meV. With it, the second pair of levels there lies 73 meV lower than the first, and the third 361 meV lower. That fits one threefold level which the crystal field has split, with a split-off energy of 314 meV, though the levels' orbitals weren't examined.", "Without the coupling, the conduction edge isn't a threefold level that lies clear of the other bands, so it gets no split-off energy.", "Spins at the valence edge: the band's two branches lie 7.6 meV apart. The edge lies 0.023 Å⁻¹ from Γ, where time reversal makes them meet, and under 1 meV higher than the band there. Near Γ they part by 2αk, with a linear coefficient α of 0.18 eV Å roughly along [0 1 2] and 0.06 across it. The spins keep mostly to one axis, roughly along [3 −1 1]. Their component along it makes up 99% of their squared length, with each direction of k weighted by its splitting squared. But the spin–orbit field that splits the branches keeps less to one axis than the spins do, since they follow it more fully along some axes than along others. The field's share, which is the largest α² over the sum of α² along α's three principal axes, is 88%, and counts as the overall share. Rashba's pattern makes up 55% of the spins' squared length, with the same weights.", "Spins at the conduction edge: the band's two branches lie 8.1 meV apart. The edge lies 0.023 Å⁻¹ from the zone-boundary point k = (0.5, 0.5, −0.5), where time reversal makes them meet, and 2.2 meV lower than the band there. Near that point they part by 2αk, with a linear coefficient α of 0.21 eV Å roughly along [0 0 1], 0.11 roughly along [3 −1 0], and next to nothing at right angles to both. The spins mix Rashba's pattern with a radial one. Their component along any one axis makes up at most 78% of their squared length, with each direction of k weighted by its splitting squared. Rashba's pattern makes up 70% of the spins' squared length, with the same weights."]}, "run_times": {"this_property": ["r²SCAN single point, 2 runs (6 atoms): 18 s (4×4×4 k-mesh) and 51 s (216 k-points) on 4 vCPUs (Intel Xeon).", "r²SCAN single point with band energies (6 atoms, 4×4×4 k-mesh, bands at 197 k-points): 9 s on 16 vCPUs (Intel Xeon).", "r²SCAN single point with band energies (6 atoms, 4×4×4 k-mesh, bands at 30 k-points): 16 s on 4 vCPUs (Intel Xeon).", "r²SCAN+SOC single point with band energies (6 atoms, 4×4×4 k-mesh, with a search for the band edges over many further k-points): 58 s on 16 vCPUs (Intel Xeon).", "Together these used 24 vCPU-minutes."]}}